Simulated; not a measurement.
{"formula": "Sr2InGaO5", "space_group": "Cmc2_1", "property": "band gap", "method": {"name": "HSE06, without phonons or spin–orbit coupling, but for the values that name the coupling", "program": "dft", "known_error": "In our tests on 31 oxides and halides of Zn, Cd, Ga, In, Ge, Sn or Sb, HSE06's gap was nearly always narrower than the measured one, by 0.55 eV on average."}, "notes": ["HSE06's band edges were sought on its k-mesh, at points where the ground state's bands lie at or near their edges, and where its own levels pointed to a narrower gap. So a place that symmetry doesn't fix is usually taken from those bands, and is only rough.", "Coordinates of k are in the reciprocal axes of the conventional cell."], "structure": {"cell": {"a": 3.286, "b": 14.198, "c": 10.529}, "sites": [["Sr", "4a", 0, 0.1184, 0], ["Sr", "4a", 0, 0.1324, 0.4251], ["In", "4a", 0, 0.2177, 0.7047], ["Ga", "4a", 0, 0.4948, 0.2376], ["O", "4a", 0, 0.0539, 0.6758], ["O", "4a", 0, 0.2868, 0.0685], ["O", "4a", 0, 0.2955, 0.3385], ["O", "4a", 0, 0.3764, 0.6962], ["O", "4a", 0, 0.5002, 0.9121]], "relaxed_in": "r²SCAN", "starting_structure": "a calculated one from the Alexandria database"}, "values": {"band_gap_eV": 3.88, "gap_type": "indirect", "valence_top_at": "near k = (0.28, 0, 0)", "conduction_bottom_at": "Γ", "least_direct_gap_eV": 3.98, "least_direct_gap_at": "Γ", "band_gap_with_spin_orbit_eV": 3.88}, "ground_state": {"method": "r²SCAN", "program": "dft", "energy_above_hull_meV_per_atom": 21, "band_gap_eV": 2.94, "magnetic_order": "none"}, "notes_on_the_results": {"notes": ["Spin–orbit coupling doesn't change the gap in r²SCAN on this structure, and so is taken not to change HSE06's."]}, "run_times": {"this_property": ["HSE06 single point with band energies (18 atoms, 81 k-points, bands at 6 k-points): 80 s on 16 vCPUs (AMD EPYC).", "r²SCAN+SOC single point with band energies (18 atoms, 81 k-points, with a search for the band edges over many further k-points): 70 s on 16 vCPUs (AMD EPYC).", "Together these used 40 vCPU-minutes.", "Of these, the runs added for a study of the band edges with spin–orbit coupling (methods run: r²SCAN+SOC) used 19 vCPU-minutes.", "A calculation may also rest on runs that weren't added for it."]}}